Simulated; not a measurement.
{"material": "amorphous SiO₂/largely crystalline HfO₂ with an oxide layer of 75% Pm and 25% Lu", "family": "dipole layers between amorphous silica and largely crystalline hafnia", "design": {"dopant": "Pm", "codopant": "Lu", "share": 25}, "added_cations_1e14_per_cm2": {"Lu": 1.81, "Pm": 5.44}, "method": "Learned potentials made this structure. NEP89 quenched the two films, and PET-MAD relaxed them, and then, with every mass set to 25 u, melted the middle of the stack at 5000 K, held it at 3200 K for 4.5 ps, cooled it to 1400 K in 9 ps and then to 100 K, and relaxed it. r²SCAN in our DFT code at 500 eV (PAW, Γ point, dipole correction) then relaxed it for up to 12 steps, towards 0.12 eV/Å. Atoms tagged 0 stayed where the potentials put them, and those tagged 2 moved as one body. The undoped stacks' and crystalline oxides' values were calculated beforehand in our DFT code, with the same PAW files. A threshold shift is the vacuum step of a blank, which is the same stack with a layer of HfO₂, less this stack's. The learned potential is poor for open 4f shells, so it melted La in place of Pm, and only the DFT relaxation tells the two apart. There Pm is trivalent, with its 4f electrons held in the core, so their levels are left out of the gap.", "check_against_measurements": "This method missed its check: for six elements, differences between mean shifts were 0.32 V off, where 0.25 was allowed and predicting no change gives 0.44. That supports a large change's direction, and not its size. The other quantities are unchecked. No measured shift was compared for Lu. No measured shift was compared for Pm.", "limits": "There is no silicon channel, gate metal or fixed charge, and the layer was put at the interface by hand. The potentials have no explicit long-range electrostatics. PET-MAD's energies favour large dipoles more than r²SCAN's do, so it probably exaggerates differences between layers. The slab's free faces can set its gap. The melt's height is fixed by an assumed volume for each oxide, which the added thickness mostly repeats.", "note": "This is one small glass. Its step scatters from glass to glass by 0.6 to 1.2 V, depending on the layer, so only the mean of many is a prediction. A state's shares are as our DFT code divides it among the atoms, and another division would give other shares.", "caution": "Some of these results are doubtful; see the notes after them.", "zero_of_the_shifts": "The blank only adds HfO₂ to HfO₂, which should shift nothing, yet its vacuum step lies 0.26 ± 0.05 V from that of the stack with no layer, for an unknown cause. So the zero of these shifts is unsure by about that much, and those from the blank were mostly more negative than the measured ones.", "threshold_shift_of_all_cells_V": {"mean": -0.465, "standard_error": 0.071, "cells": 128, "mean_from_the_stack_with_no_layer": -0.201}, "r2SCAN": {"vacuum_step_hafnia_less_silica_eV": -1.31, "slab_gap_eV": 4.297, "highest_filled_state_shares": {"O": 0.96, "Si": 0.0, "Hf": 0.03, "Pm": 0.01, "Lu": 0.0}, "lowest_empty_state_shares": {"O": 0.4, "Si": 0.0, "Hf": 0.59, "Pm": 0.0, "Lu": 0.0}, "threshold_shift_V": 0.394, "largest_force_left_eV_per_angstrom": 0.552, "dopants": {"Lu": {"effective_coordination_number": 5.17, "oxygen_bond_angstrom": 2.184, "share_of_its_oxygens_on_Si": 0.64, "share_of_its_oxygens_on_Hf": 0.82}, "Pm": {"effective_coordination_number": 5.76, "oxygen_bond_angstrom": 2.36, "share_of_its_oxygens_on_Si": 0.37, "share_of_its_oxygens_on_Hf": 0.73}}, "Si_O_Si_bridges": 40, "oxygens_on_one_Si": 18, "O_O_bonds": 0}, "structure_from_the_learned_potentials": {"cell_angstrom": [10.5, 10.5, 30.0], "elements": "O O O O O O O O O O Si O O Si O Si O Si Si Si O O Si O Si Si O O O O O O O O O Si Si Si Si O O O O Si Si Si Si O O O O O O Si O Si Si Si O Si Si O O O Si O O O O O O O O O Hf O O Hf O O O O Hf Hf O Hf Hf O O O O O O O Hf Hf Hf O O O Hf O O O O Hf O O O O O Hf Hf O O O O Hf O O O Hf Hf O O Hf Hf O O O Hf O Hf O O Hf Hf O Hf O Hf O O O Pm O O Pm Lu O O Lu Pm O O Pm O Pm O O Pm O O O", "tags": "11111101011001100110110011000111111010000000110010101101010001010100000021221212222211112112111112211221111222121222221121212211222221111121221111111111111111111111", "positions_angstrom": [[0.459, 2.822, 11.684], [4.449, 6.007, 11.092], [9.301, 9.9, 10.985], [1.162, 0.557, 10.47], [9.476, 4.51, 16.165], [9.356, 3.919, 13.467], [4.453, 9.65, 7.096], [8.642, 2.21, 15.285], [8.537, 1.467, 6.647], [8.447, 7.279, 10.76], [3.855, 2.303, 12.855], [7.376, 3.233, 5.334], [0.946, 4.693, 7.336], [2.656, 3.926, 15.183], [5.859, 0.15, 10.97], [6.876, 3.673, 9.258], [5.668, 2.308, 6.859], [5.995, 9.264, 11.801], [1.545, 2.14, 10.69], [7.638, 4.477, 6.375], [7.441, 4.785, 10.314], [6.984, 2.122, 9.733], [7.037, 1.801, 6.119], [3.736, 7.984, 9.155], [8.636, 3.827, 14.907], [10.366, 10.289, 9.852], [4.227, 7.091, 6.748], [0.634, 2.072, 6.928], [2.06, 8.692, 7.229], [10.012, 8.136, 12.769], [5.322, 2.858, 12.512], [1.158, 5.138, 12.972], [7.51, 9.094, 12.494], [9.221, 9.461, 15.962], [9.814, 5.141, 11.265], [10.15, 5.696, 7.36], [9.111, 7.872, 16.292], [1.544, 3.213, 7.665], [5.978, 0.838, 9.506], [6.539, 0.26, 5.742], [0.088, 8.867, 9.062], [5.784, 6.479, 8.725], [7.687, 3.846, 7.873], [4.573, 2.698, 7.985], [3.33, 6.891, 15.704], [4.863, 7.056, 9.957], [0.469, 8.68, 7.48], [9.09, 5.178, 6.234], [5.838, 8.104, 10.735], [5.279, 3.87, 8.9], [3.301, 3.674, 13.697], [10.352, 9.984, 6.704], [2.953, 2.16, 11.498], [8.882, 8.517, 11.729], [9.738, 0.863, 8.834], [0.01, 4.221, 12.376], [5.798, 6.813, 7.117], [8.774, 5.768, 10.265], [4.536, 1.378, 8.941], [9.944, 0.983, 7.234], [3.575, 8.362, 7.566], [10.27, 7.04, 15.465], [6.461, 5.6, 6.288], [3.827, 3.522, 16.285], [6.073, 9.755, 6.959], [3.775, 1.009, 13.832], [9.519, 5.755, 8.853], [6.605, 8.215, 6.807], [3.15, 3.108, 7.324], [6.627, 10.364, 8.375], [1.504, 2.949, 9.253], [10.481, 7.232, 6.962], [4.563, 1.286, 22.848], [5.045, 9.168, 13.08], [1.061, 8.007, 24.238], [1.058, 9.26, 22.655], [7.525, 7.536, 16.094], [6.31, 5.422, 23.138], [6.609, 2.277, 17.314], [1.063, 6.535, 22.85], [6.309, 4.047, 24.608], [8.057, 9.262, 22.655], [9.81, 5.424, 23.138], [4.562, 2.755, 24.24], [7.523, 9.319, 18.57], [0.946, 4.496, 20.285], [0.91, 8.022, 20.534], [9.778, 0.175, 21.123], [8.06, 6.538, 22.848], [9.514, 7.174, 17.745], [3.07, 0.068, 16.398], [1.064, 4.009, 22.658], [9.704, 5.295, 21.066], [6.291, 0.06, 20.971], [2.742, 1.895, 17.092], [4.647, 9.386, 20.606], [4.152, 9.754, 14.767], [2.812, 1.607, 24.666], [2.81, 4.048, 24.616], [8.078, 1.327, 19.497], [8.148, 9.852, 20.428], [9.806, 1.609, 24.665], [2.812, 6.859, 24.666], [6.204, 5.265, 21.011], [4.902, 9.838, 18.57], [6.206, 8.515, 17.26], [5.962, 10.034, 15.692], [6.31, 9.299, 24.613], [8.061, 1.29, 22.839], [4.561, 6.537, 22.846], [2.307, 7.094, 17.076], [9.808, 0.173, 23.139], [8.09, 3.216, 20.585], [6.309, 6.856, 24.665], [9.81, 6.858, 24.664], [4.567, 9.262, 22.653], [4.558, 4.01, 22.657], [2.81, 0.173, 23.138], [1.163, 9.298, 19.145], [9.45, 8.18, 20.548], [1.06, 1.285, 22.855], [4.731, 6.369, 20.07], [4.562, 8.007, 24.238], [3.013, 5.349, 21.01], [2.811, 9.3, 24.607], [8.06, 2.757, 24.234], [6.04, 1.248, 18.813], [4.479, 4.684, 18.95], [8.061, 4.014, 22.652], [6.315, 1.606, 24.662], [8.06, 8.007, 24.239], [9.809, 4.05, 24.609], [6.313, 0.17, 23.137], [0.756, 4.23, 18.232], [1.042, 1.424, 17.913], [0.56, 5.925, 17.206], [4.216, 3.457, 20.46], [6.071, 2.596, 20.374], [1.06, 2.758, 24.242], [3.029, 0.018, 21.069], [2.811, 5.42, 23.142], [9.806, 9.3, 24.61], [6.028, 7.892, 20.626], [5.837, 6.779, 18.269], [5.907, 4.548, 16.936], [8.01, 4.26, 18.942], [3.343, 7.931, 19.94], [1.145, 1.038, 20.176], [2.882, 8.982, 17.926], [4.058, 1.959, 18.75], [4.558, 5.915, 15.221], [0.946, 7.015, 13.74], [7.9, 0.15, 14.648], [2.779, 7.938, 14.497], [4.33, 8.186, 16.35], [8.058, 6.522, 19.75], [2.08, 5.461, 15.443], [9.507, 2.577, 17.598], [7.12, 4.413, 14.794], [0.958, 6.424, 19.387], [5.368, 5.043, 12.991], [1.576, 2.817, 15.622], [2.312, 2.974, 20.477], [10.067, 2.894, 20.228]]}, "structure_after_r2SCAN": {"cell_angstrom": [10.5, 10.5, 30.0], "elements": "O O O O O O O O O O Si O O Si O Si O Si Si Si O O Si O Si Si O O O O O O O O O Si Si Si Si O O O O Si Si Si Si O O O O O O Si O Si Si Si O Si Si O O O Si O O O O O O O O O Hf O O Hf O O O O Hf Hf O Hf Hf O O O O O O O Hf Hf Hf O O O Hf O O O O Hf O O O O O Hf Hf O O O O Hf O O O Hf Hf O O Hf Hf O O O Hf O Hf O O Hf Hf O Hf O Hf O O O Pm O O Pm Lu O O Lu Pm O O Pm O Pm O O Pm O O O", "tags": "11111101011001100110110011000111111010000000110010101101010001010100000021221212222211112112111112211221111222121222221121212211222221111121221111111111111111111111", "positions_angstrom": [[0.126, 2.692, 11.466], [4.417, 6.05, 11.067], [9.093, 9.905, 10.864], [1.088, 0.475, 10.488], [9.153, 4.437, 15.8], [8.803, 3.732, 13.144], [4.453, 9.65, 7.096], [8.184, 2.135, 15.114], [8.537, 1.467, 6.647], [8.373, 7.265, 10.74], [3.756, 2.344, 12.682], [7.376, 3.233, 5.334], [0.946, 4.693, 7.336], [2.021, 3.93, 14.66], [5.805, 0.176, 10.968], [6.876, 3.673, 9.258], [5.668, 2.308, 6.859], [5.868, 9.259, 11.74], [1.39, 2.08, 10.627], [7.638, 4.477, 6.375], [7.543, 4.729, 10.32], [6.988, 2.118, 9.715], [7.037, 1.801, 6.119], [3.736, 7.984, 9.155], [8.193, 3.728, 14.666], [10.285, 10.257, 9.85], [4.227, 7.091, 6.748], [0.634, 2.072, 6.928], [2.06, 8.692, 7.229], [9.895, 8.221, 12.68], [5.204, 2.897, 12.312], [0.835, 4.528, 13.313], [7.369, 9.107, 12.489], [9.007, 9.454, 15.816], [9.913, 5.304, 11.406], [10.15, 5.696, 7.36], [8.735, 7.866, 15.986], [1.544, 3.213, 7.665], [5.978, 0.838, 9.506], [6.539, 0.26, 5.742], [0.088, 8.867, 9.062], [5.784, 6.479, 8.725], [7.687, 3.846, 7.873], [4.573, 2.698, 7.985], [2.906, 6.856, 15.439], [4.864, 7.069, 9.937], [0.469, 8.68, 7.48], [9.09, 5.178, 6.234], [5.863, 8.141, 10.627], [5.279, 3.87, 8.9], [3.174, 3.726, 13.447], [10.352, 9.984, 6.704], [2.778, 2.178, 11.403], [8.733, 8.552, 11.678], [9.738, 0.863, 8.834], [-0.322, 3.963, 12.344], [5.798, 6.813, 7.117], [8.814, 5.776, 10.294], [4.536, 1.378, 8.941], [9.944, 0.983, 7.234], [3.575, 8.362, 7.566], [9.894, 7.014, 15.173], [6.461, 5.6, 6.288], [3.157, 3.573, 15.941], [6.073, 9.755, 6.959], [3.651, 1.046, 13.636], [9.519, 5.755, 8.853], [6.605, 8.215, 6.807], [3.15, 3.108, 7.324], [6.627, 10.364, 8.375], [1.504, 2.949, 9.253], [10.481, 7.232, 6.962], [4.017, 1.192, 22.405], [4.807, 9.097, 12.903], [0.515, 7.914, 23.795], [0.512, 9.167, 22.212], [7.156, 7.703, 15.593], [5.764, 5.329, 22.694], [5.936, 2.263, 16.883], [0.517, 6.442, 22.407], [5.763, 3.954, 24.165], [7.511, 9.169, 22.212], [9.264, 5.331, 22.694], [4.017, 2.662, 23.796], [7.095, 9.079, 18.197], [0.412, 4.406, 19.908], [0.329, 8.013, 20.15], [9.287, 0.081, 20.674], [7.514, 6.445, 22.404], [8.972, 7.036, 17.401], [2.587, 0.072, 16.011], [0.518, 3.916, 22.215], [9.094, 5.161, 20.615], [5.769, -0.011, 20.551], [2.177, 1.911, 16.649], [4.13, 9.313, 20.174], [3.797, 9.75, 14.51], [2.266, 1.514, 24.222], [2.264, 3.955, 24.173], [7.53, 1.26, 19.011], [7.626, 9.792, 19.995], [9.26, 1.516, 24.222], [2.266, 6.766, 24.222], [5.73, 5.194, 20.564], [4.45, 9.794, 18.169], [5.759, 8.397, 16.902], [5.561, 10.02, 15.482], [5.764, 9.206, 24.17], [7.515, 1.197, 22.396], [4.015, 6.444, 22.403], [1.87, 7.109, 16.813], [9.262, 0.08, 22.695], [7.537, 3.198, 20.132], [5.763, 6.763, 24.221], [9.264, 6.765, 24.22], [4.021, 9.168, 22.21], [4.012, 3.917, 22.214], [2.264, 0.08, 22.694], [0.609, 9.279, 18.761], [8.882, 8.073, 20.161], [0.514, 1.192, 22.412], [4.222, 6.29, 19.633], [4.016, 7.913, 23.794], [2.501, 5.255, 20.578], [2.265, 9.206, 24.163], [7.515, 2.664, 23.791], [5.469, 1.227, 18.381], [3.93, 4.607, 18.542], [7.515, 3.921, 22.209], [5.769, 1.512, 24.219], [7.514, 7.914, 23.796], [9.263, 3.957, 24.166], [5.767, 0.077, 22.694], [0.349, 4.156, 17.861], [0.51, 1.416, 17.549], [0.141, 5.901, 16.917], [3.649, 3.356, 20.032], [5.538, 2.552, 19.956], [0.515, 2.665, 23.799], [2.463, -0.081, 20.616], [2.266, 5.327, 22.699], [9.26, 9.207, 24.167], [5.51, 7.808, 20.197], [5.464, 6.607, 17.854], [5.25, 4.432, 16.608], [7.501, 4.216, 18.475], [2.865, 7.863, 19.481], [0.604, 0.973, 19.75], [2.354, 9.038, 17.556], [3.479, 1.901, 18.375], [4.207, 5.934, 15.013], [0.615, 6.762, 13.483], [7.569, 0.034, 14.595], [2.368, 7.828, 14.171], [3.86, 8.187, 16.056], [7.499, 6.464, 19.333], [1.702, 5.51, 15.212], [9.073, 2.634, 17.317], [6.717, 4.401, 14.627], [0.435, 6.363, 19.063], [5.134, 5.025, 12.976], [1.069, 2.69, 15.083], [1.748, 2.862, 20.133], [9.535, 2.79, 19.766]]}, "notes_on_the_results": {"known_limit": "Where our DFT code holds a lanthanide's 4f shell in the core, it uses pslibrary's PAW files with an added f projector. That projector was set by agreement with VASP, so a repeat in VASP isn't wholly independent. "}, "run_times": ["melt and quench of 2 cells with the learned potential PET-MAD, 64 runs (164 atoms): 3,929 to 6,379 s each on 4 vCPUs (AMD EPYC).", "r²SCAN relaxation in our DFT code, 128 runs (164 atoms): 197 to 1,053 s each on 16 vCPUs (AMD EPYC, Intel Xeon).", "HSE06 single point in our DFT code, 4 runs (164 atoms): 778 to 956 s each on 16 vCPUs (AMD EPYC, Intel Xeon)."]}